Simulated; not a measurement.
{"formula": "PdTeO4", "space_group": "P2_1/c", "property": "refractive index and optical absorption", "method": {"name": "r²SCAN by independent particles, moved to HSE06's gap, without excitons, local fields, phonons or spin–orbit coupling", "program": "dft", "known_error": "We have no test on magnets, and in our tests on 54 other crystals with direct gaps over 1.2 eV, it missed the refractive index measured below the gap by 3% on average."}, "notes": ["Spin–orbit coupling, which is left out, may change the gap and this spectrum.", "The onsets share the error of HSE06's gap. In our one test on a magnet of a 4d or 5d metal HSE06's gap was about 2 eV wider than the measured one, and in 44 magnetic insulators of 3d metals it missed by 0.7 eV on average.", "The remaining notes are on the crystal's structure and ground state.", "r²SCAN can choose the wrong magnetic order, or give one to a crystal that really has none."], "caution": "Some of these results are doubtful; see the notes after them.", "structure": {"cell": {"a": 5.729, "b": 4.811, "c": 5.638, "beta": 110.91}, "sites": [["Pd", "2a", 0, 0, 0], ["Te", "2d", 0.5, 0, 0.5], ["O", "4e", 0.1827, 0.1694, 0.3759], ["O", "4e", 0.364, 0.7251, 0.6839]], "relaxed_in": "r²SCAN", "starting_structure": "a calculated one from the Alexandria database"}, "values": {"refractive_index_at_long_wavelengths": 2.8, "electronic_permittivity": 7.84, "refractive_index_at_589_nm": 3.21, "refractive_index_at_589_nm_by_polarisation": {"along b": 2.75, "at 29° from c": 2.9, "at 50° from a": 4.09}, "birefringence_at_long_wavelengths": 0.206, "birefringence_at_589_nm": 1.336, "abbe_number": null, "onset_of_direct_absorption_at_1_per_μm_eV": 1.3, "onset_above_band_gap_eV": 0.09, "onset_of_direct_absorption_at_10_per_μm_eV": 1.88, "direct_absorption_at_589_nm_per_μm": 28, "efficiency_of_an_ideal_solar_cell_0.5_μm_thick_by_direct_absorption_percent": 29.9}, "ground_state": {"method": "r²SCAN", "program": "dft", "energy_above_hull_meV_per_atom": 68, "magnetic_order": "antiferromagnetic"}, "notes_on_the_results": {"notes": ["Every transition is moved up by 0.92 eV, which makes the least direct gap 1.21 eV, as in HSE06. That is also its band gap.", "The transition across r²SCAN's least direct gap is forbidden or nearly so: its Kane energy 2|p|²/m is under 0.01 eV. No transition at that point up to 3.0 eV higher has a mean Kane energy of 1 eV.", "Some polarisation reaches 1 per μm at 1.25 eV, and at 1.84 eV all of them do, a spread of 0.59 eV. The first polarisation lies at 30° from a and the last at 51° from c, 90° apart.", "Up to 8 eV, the mean ε₂, smoothed, has peaks of 9.2 at 2.2 eV, 8.0 at 2.6 eV and 4.3 at 5.6 eV.", "Light of 589 nm lies above the direct gap, so the index there is the real part of a complex one, which we haven't tested and which can change fast with the wavelength. The mean index doesn't rise from 656 nm to 486, where it is 4.06 and 3.09, so it has no Abbe number.", "Sunlight (AM1.5G) offers 39.4 mA/cm² above the band gap of 1.21 eV, of which a film 500 nm thick on a mirror, with no reflection at its front, absorbs 35.5. With only the radiative loss of a perfect absorber with that gap, a film's efficiency would be 29.9%. That is as uncertain as the absorption near the edge.", "The shift exceeds the gap that it corrects, so the strength of the absorption near the edge is uncertain. Where that absorption is strong, the index is uncertain too, even at long wavelengths. In a magnet one shift for all transitions is crude, and those within an ion's own shell, which colour many such crystals, are missing. If p, d or f levels of Te form a band edge, spin–orbit coupling mixes them, which can brighten a weak or forbidden transition, though not one that parity forbids, and can shrink the spread between polarisations.", "HSE06 can hold up moments and open a false gap in a compound of a 4d or 5d metal that is really a metal, as many ruthenates and molybdates are.", "The remaining notes are on the crystal's structure and ground state.", "Learned potentials relaxed some other structures of this formula and put them higher, and DFT didn't calculate them, so one may still be lower.", "Without a U, the gap in r²SCAN of a compound with moments on an open d shell can be several times too narrow."]}, "run_times": {"this_property": ["HSE06 single point with band energies (24 atoms, 24 k-points, bands at 6 k-points, spin-polarised): 68 s on 16 vCPUs (AMD EPYC).", "r²SCAN single point with independent-particle optics, 2 runs (24 atoms, 144 k-points, spin-polarised): 45 s (1 k-point for the optics, 48 empty bands) and 13 min (86 empty bands) on 16 vCPUs (AMD EPYC).", "Together these used 3.9 vCPU-hours."]}}